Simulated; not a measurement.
{"material": "amorphous Hf₀.₈Al₀.₂O₁.₉ on Si₃Ge", "family": "amorphous insulators on silicon, germanium and other cubic channels", "design": {"channel": "Si3Ge", "host": "Hf", "guest": "Al", "share": 0.2, "nitrogen": 0}, "what": "one cell of amorphous Hf₀.₈Al₀.₂O₁.₉", "formula": "Al8Hf32O76", "method": "Quenched from the melt with the learned potential PET-MAD, which also gave the vibrations, and relaxed with its cell in r²SCAN (our DFT code). The gap with vibrations is from one snapshot, so its difference from the gap at rest is noisy. A gap is at Γ. It passes over one filled level for every 20 anions, and up to as many empty ones that are spread over fewer than ten atoms. The optical permittivity is from r²SCAN in VASP.", "check_against_measurements": {"summary": "This method failed its check, against internal photoemission from one group on 12 channels and photoemission from seven groups on silicon. Between channels, a change in the insulator's conduction edge over the channel's valence edge was 0.68 eV off (root mean square), where 0.5 was allowed and predicting no change gives 0.70. A change of insulator was 0.69 eV off for electrons, against 0.64, and 0.87 for holes, against 0.92. Without silica, both were about twice as far off as predicting no change. Against internal photoemission, the conduction edges of insulators other than silica lay 0.5 eV too low on silicon, on average, and 0.5 eV too high on germanium. Barriers for holes were 0.7 eV too high on average, and Al₂O₃'s and HfO₂'s on silicon 0.9 to 2.3 eV too high. Nine of the alloy channels weren't compared, SiGe among them. The channel's gap, which the barrier for electrons subtracts, is unchecked, as are the density, the permittivity and the bonds.", "properties": {}}, "caveats": ["By our own rule, a cell is partly crystallised if its cations' strongest Bragg peak is over half a perfect crystal's. Glassy ones have 0.15 to 0.4 of it, and some lie between.", "The hybrid's gaps of these glasses can miss those of real films by about 2 eV either way. Silica's is 9.9 eV against a measured 8.9 (Afanas'ev and Stesmans, 2000)."], "quench_ps": 13.8, "partly_crystallised": false, "density_g_cm3": 7.706, "optical_permittivity_zz": 3.814, "gap_ev": {"r2scan": 4.572, "hse06": 5.661, "dielectric_dependent_pbe0": 6.54, "dielectric_dependent_pbe0_with_vibrations": 6.411}, "cations": {"Al": {"anions_around": 4.0, "median_bond_angstrom": 1.783}, "Hf": {"anions_around": 6.156, "median_bond_angstrom": 2.097}}, "largest_force_left_ev_angstrom": 0.04, "structure_from_learned_potential": {"lattice_angstrom": [[11.543, 0.0, 0.0], [0.0, 11.543, 0.0], [0.0, 0.0, 11.543]], "sites_fractional": [["O", 0.6176, 0.1752, 0.3747], ["O", 0.8374, 0.0589, 0.441], ["O", 0.9571, 0.6347, 0.5778], ["O", 0.2634, 0.3309, 0.5524], ["Hf", 0.3152, 0.4878, 0.4803], ["Hf", 0.1702, 0.937, 0.5216], ["Al", 0.6304, 0.6424, 0.9143], ["Hf", 0.8222, 0.2771, 0.1111], ["O", 0.2165, 0.5628, 0.0105], ["O", 0.9041, 0.4398, 0.1598], ["O", 0.9949, 0.9082, 0.4807], ["Hf", 0.5058, 0.8924, 0.9136], ["O", 0.8452, 0.4313, 0.6891], ["O", 0.12, 0.4702, 0.217], ["Al", 0.7673, 0.152, 0.3431], ["Hf", 0.8792, 0.9093, 0.3426], ["Al", 0.696, 0.6835, 0.4464], ["O", 0.0713, 0.3265, 0.7838], ["O", 0.3103, 0.3764, 0.8276], ["Hf", 0.0743, 0.1657, 0.7361], ["O", 0.6245, 0.8835, 0.1734], ["Hf", 0.2086, 0.9821, 0.9714], ["O", 0.47, 0.7915, 0.0525], ["Hf", 0.3226, 0.2375, 0.9463], ["O", 0.0267, 0.6685, 0.3362], ["O", 0.8015, 0.9329, 0.6958], ["Hf", 0.4874, 0.5772, 0.2799], ["O", 0.6484, 0.6669, 0.295], ["O", 0.3987, 0.5781, 0.1285], ["O", 0.4622, 0.9434, 0.3784], ["O", 0.2337, 0.8119, 0.4131], ["O", 0.3446, 0.4511, 0.3066], ["O", 0.6983, 0.6491, 0.0577], ["Hf", 0.3826, 0.6167, 0.7659], ["O", 0.7597, 0.584, 0.8636], ["O", 0.385, 0.4924, 0.6448], ["O", 0.7705, 0.1665, 0.7633], ["O", 0.2898, 0.8964, 0.1151], ["O", 0.4283, 0.1965, 0.8005], ["Hf", 0.5005, 0.0813, 0.4703], ["Hf", 0.6395, 0.8396, 0.6686], ["Hf", 0.3527, 0.0371, 0.7347], ["O", 0.4248, 0.7491, 0.2854], ["Hf", 0.782, 0.0846, 0.6026], ["O", 0.9397, 0.1876, 0.6273], ["O", 0.9819, 0.4405, 0.4302], ["O", 0.8108, 0.7896, 0.4479], ["O", 0.9788, 0.5253, 0.8849], ["Hf", 0.6698, 0.0461, 0.1102], ["O", 0.1799, 0.043, 0.3692], ["Hf", 0.2758, 0.4466, 0.1349], ["Hf", 0.5016, 0.2503, 0.2298], ["Hf", 0.8258, 0.0303, 0.8766], ["O", 0.9658, 0.6577, 0.0865], ["O", 0.1258, 0.8119, 0.9702], ["O", 0.5235, 0.3441, 0.5512], ["O", 0.199, 0.5974, 0.7754], ["O", 0.8111, 0.1268, 0.0179], ["Hf", 0.8529, 0.5352, 0.0098], ["Al", 0.0338, 0.5761, 0.4628], ["O", 0.4099, 0.7302, 0.6439], ["Hf", 0.975, 0.8399, 0.0752], ["O", 0.7881, 0.3785, 0.9836], ["Hf", 0.3999, 0.3174, 0.6726], ["O", 0.8574, 0.8859, 0.9688], ["O", 0.7435, 0.2561, 0.5552], ["O", 0.3832, 0.0173, 0.9267], ["O", 0.5059, 0.5705, 0.8734], ["Hf", 0.1155, 0.0981, 0.2015], ["O", 0.0571, 0.0022, 0.0643], ["O", 0.1725, 0.1021, 0.5992], ["O", 0.4388, 0.6072, 0.444], ["Hf", 0.926, 0.8018, 0.61], ["Hf", 0.4103, 0.7874, 0.4755], ["O", 0.193, 0.3445, 0.0106], ["O", 0.2395, 0.127, 0.0869], ["Al", 0.8335, 0.2882, 0.6805], ["O", 0.1102, 0.8169, 0.6323], ["O", 0.6122, 0.7741, 0.8338], ["O", 0.6428, 0.992, 0.9455], ["O", 0.8194, 0.2897, 0.3109], ["Hf", 0.147, 0.4536, 0.874], ["Al", 0.0582, 0.6061, 0.1941], ["Hf", 0.8772, 0.5854, 0.7392], ["Al", 0.1308, 0.7837, 0.3078], ["Hf", 0.9983, 0.3561, 0.2889], ["Hf", 0.1454, 0.7662, 0.7971], ["O", 0.6993, 0.5357, 0.4798], ["O", 0.8392, 0.8098, 0.2008], ["O", 0.6258, 0.0113, 0.5709], ["O", 0.9858, 0.0534, 0.827], ["Hf", 0.3022, 0.7174, 0.0535], ["O", 0.9703, 0.7439, 0.7785], ["O", 0.1448, 0.2564, 0.3212], ["Hf", 0.2418, 0.1915, 0.4472], ["O", 0.5015, 0.0731, 0.1667], ["O", 0.038, 0.8991, 0.2534], ["O", 0.3418, 0.9388, 0.5693], ["O", 0.4018, 0.3133, 0.0999], ["O", 0.181, 0.5774, 0.4909], ["Al", 0.7013, 0.7486, 0.1749], ["O", 0.3923, 0.1507, 0.5896], ["O", 0.7655, 0.7146, 0.6602], ["O", 0.2131, 0.1365, 0.8522], ["O", 0.4967, 0.9386, 0.7426], ["Hf", 0.4472, 0.9006, 0.2025], ["O", 0.9836, 0.2081, 0.1742], ["O", 0.3923, 0.1883, 0.3595], ["Hf", 0.6588, 0.3763, 0.4544], ["O", 0.329, 0.7517, 0.8815], ["O", 0.5696, 0.4042, 0.2984], ["O", 0.5893, 0.7777, 0.5124], ["O", 0.1763, 0.7071, 0.1853], ["O", 0.6571, 0.2249, 0.1476], ["O", 0.7915, 0.0408, 0.2388], ["O", 0.2187, 0.9308, 0.7927]]}, "structure_after_r2scan": {"lattice_angstrom": [[11.573, 0.029, 0.006], [0.029, 11.639, 0.123], [0.006, 0.123, 11.429]], "sites_fractional": [["O", 0.6147, 0.1706, 0.3782], ["O", 0.8442, 0.0642, 0.4396], ["O", 0.956, 0.6354, 0.5763], ["O", 0.2689, 0.3275, 0.5516], ["Hf", 0.313, 0.4875, 0.4815], ["Hf", 0.1718, 0.9378, 0.5216], ["Al", 0.6305, 0.645, 0.9131], ["Hf", 0.821, 0.2797, 0.1131], ["O", 0.2104, 0.5609, 0.0156], ["O", 0.9113, 0.4379, 0.157], ["O", 0.997, 0.9063, 0.479], ["Hf", 0.5177, 0.899, 0.9132], ["O", 0.8478, 0.4305, 0.6894], ["O", 0.1211, 0.4713, 0.2231], ["Al", 0.7636, 0.1529, 0.3427], ["Hf", 0.8779, 0.9119, 0.3435], ["Al", 0.6924, 0.687, 0.4497], ["O", 0.0711, 0.3256, 0.7866], ["O", 0.3093, 0.3763, 0.8299], ["Hf", 0.0791, 0.1685, 0.7362], ["O", 0.6222, 0.8843, 0.1561], ["Hf", 0.207, 0.9815, 0.9696], ["O", 0.4656, 0.7922, 0.0442], ["Hf", 0.3223, 0.2387, 0.95], ["O", 0.0229, 0.6655, 0.3357], ["O", 0.8102, 0.9362, 0.6958], ["Hf", 0.4875, 0.5762, 0.2787], ["O", 0.6445, 0.6741, 0.2967], ["O", 0.398, 0.5744, 0.1272], ["O", 0.4702, 0.9346, 0.3713], ["O", 0.2311, 0.8116, 0.4139], ["O", 0.3474, 0.4478, 0.3091], ["O", 0.697, 0.6514, 0.0587], ["Hf", 0.3741, 0.6128, 0.7633], ["O", 0.7587, 0.585, 0.8633], ["O", 0.3842, 0.4893, 0.6449], ["O", 0.7775, 0.1689, 0.7603], ["O", 0.2874, 0.8942, 0.1136], ["O", 0.4305, 0.196, 0.807], ["Hf", 0.4964, 0.0684, 0.4715], ["Hf", 0.6489, 0.8436, 0.6689], ["Hf", 0.3545, 0.0381, 0.7372], ["O", 0.4201, 0.7466, 0.2766], ["Hf", 0.7849, 0.0872, 0.6002], ["O", 0.947, 0.1881, 0.6236], ["O", 0.9774, 0.4361, 0.4318], ["O", 0.8031, 0.797, 0.4506], ["O", 0.9755, 0.5202, 0.8891], ["Hf", 0.6691, 0.0508, 0.1072], ["O", 0.1768, 0.0448, 0.3699], ["Hf", 0.275, 0.4439, 0.1383], ["Hf", 0.5034, 0.2489, 0.233], ["Hf", 0.8314, 0.0369, 0.8782], ["O", 0.9627, 0.6594, 0.0874], ["O", 0.1212, 0.8158, 0.9687], ["O", 0.5293, 0.3495, 0.5542], ["O", 0.1912, 0.5919, 0.7741], ["O", 0.8138, 0.1323, 0.0191], ["Hf", 0.8499, 0.5379, 0.0134], ["Al", 0.0288, 0.5709, 0.4625], ["O", 0.377, 0.7277, 0.6369], ["Hf", 0.9747, 0.8408, 0.0771], ["O", 0.7751, 0.3867, 0.9926], ["Hf", 0.4059, 0.3162, 0.6742], ["O", 0.857, 0.8908, 0.9706], ["O", 0.7494, 0.2581, 0.5511], ["O", 0.3842, 0.0086, 0.9258], ["O", 0.5062, 0.5795, 0.8667], ["Hf", 0.1149, 0.0974, 0.2009], ["O", 0.0569, 0.0026, 0.0664], ["O", 0.1791, 0.1001, 0.6013], ["O", 0.4356, 0.6069, 0.4416], ["Hf", 0.9287, 0.8011, 0.612], ["Hf", 0.407, 0.7844, 0.4706], ["O", 0.1917, 0.343, 0.016], ["O", 0.2399, 0.1251, 0.0858], ["Al", 0.8418, 0.2889, 0.6748], ["O", 0.1096, 0.8206, 0.635], ["O", 0.6213, 0.7797, 0.8358], ["O", 0.6474, 0.0055, 0.9377], ["O", 0.8164, 0.2901, 0.3083], ["Hf", 0.1439, 0.4523, 0.8772], ["Al", 0.0584, 0.6053, 0.1929], ["Hf", 0.8779, 0.5829, 0.7403], ["Al", 0.1265, 0.7802, 0.3108], ["Hf", 0.0005, 0.3543, 0.2902], ["Hf", 0.1469, 0.7641, 0.7985], ["O", 0.6996, 0.539, 0.4793], ["O", 0.8367, 0.8125, 0.2028], ["O", 0.6319, 0.0087, 0.5689], ["O", 0.9929, 0.0584, 0.8326], ["Hf", 0.3013, 0.7146, 0.0553], ["O", 0.9719, 0.738, 0.78], ["O", 0.1499, 0.2588, 0.3205], ["Hf", 0.2445, 0.1906, 0.4476], ["O", 0.5013, 0.0742, 0.1637], ["O", 0.0359, 0.8961, 0.2546], ["O", 0.3494, 0.948, 0.5559], ["O", 0.4016, 0.3118, 0.1024], ["O", 0.1759, 0.5712, 0.4894], ["Al", 0.701, 0.7521, 0.1732], ["O", 0.4016, 0.1516, 0.5937], ["O", 0.7689, 0.7167, 0.6619], ["O", 0.2185, 0.1351, 0.8513], ["O", 0.4968, 0.9345, 0.7398], ["Hf", 0.4463, 0.9, 0.1953], ["O", 0.9837, 0.2073, 0.1786], ["O", 0.3932, 0.1797, 0.3597], ["Hf", 0.6624, 0.3805, 0.4541], ["O", 0.3154, 0.7382, 0.8812], ["O", 0.5716, 0.4049, 0.2979], ["O", 0.5829, 0.7715, 0.5237], ["O", 0.1735, 0.7075, 0.1865], ["O", 0.6574, 0.225, 0.1503], ["O", 0.7832, 0.0391, 0.2419], ["O", 0.2223, 0.9295, 0.791]]}, "run_times": ["r²SCAN and HSE06 on the channel's crystal in our DFT code (8 atoms): 120 s on 16 vCPUs (Intel Xeon).", "melt, quench and vibrations of the glass with PET-MAD, 6 runs (116 atoms): 1,861 to 2,797 s each on 4 vCPUs (AMD EPYC).", "r²SCAN relaxation of the glass in our DFT code, 6 runs (116 atoms): 190 to 754 s each on 16 vCPUs (AMD EPYC, Intel Xeon).", "levels of the glass in our DFT code, once with HSE06 and twice with dielectric-dependent PBE0, 6 runs (116 atoms): 586 to 992 s each on 16 vCPUs (AMD EPYC, Intel Xeon).", "melt and quench of the insulator on the channel with PET-MAD, 10 runs (220 atoms): 552 to 1,518 s each on 16 vCPUs (AMD EPYC, Intel Xeon).", "r²SCAN relaxation of the stack in our DFT code, 10 runs (220 atoms): 154 to 469 s each on 16 vCPUs (AMD EPYC, Intel Xeon)."]}